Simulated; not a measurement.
{"formula": "NaCaLaH6", "space_group": "P3", "property": "lattice thermal conductivity", "of": {"temperature_K": 300}, "method": {"name": "the phonons' Boltzmann equation with three-phonon, four-phonon and isotope scattering, and wave-like tunnelling between branches, on forces from r²SCAN", "program": "The DFT code, phono3py 4.13 and FourPhonon 1.3, with our own scripts for the force constants", "known_error": "In our test of r²SCAN near 300 K on 7 crystals with such strongly damped phonons, it was typically a factor of 1.4 from the measured value, and mostly too low. None of those was a metal or a magnet, or held hydrogen."}, "notes": ["The crystal is taken as perfectly ordered, and any mixing of its elements on one kind of site, as in a solid solution, would usually lower the conductivity, and greatly if their masses differ widely.", "The conductivity is a mean over directions, for the perfect lattice as it is at 0 K, whether or not that survives to this temperature.", "The force constants were fitted to the forces in 158 randomly displaced supercells, with Born charges found by perturbation theory with r²SCAN.", "The strongest bonds set the cubic forces' share, which says little of a loosely held atom.", "The carriers' medians are weighted by the heat that each mode carries, and that of the free path needn't be the product of the other two. These medians follow whichever modes still carry the heat, so more scattering can raise them.", "The carriers' speed along a direction is only its part that way, and the figures that name no direction are of the mean.", "Branches are counted from the lowest at each wavevector.", "The phonons' mesh has 1,053 wavevectors, and a listed mode's share of the heat is that of all its equivalent wavevectors together. The modes nearest Γ also stand for the longer waves that the mesh misses, so their shares, and those of the lowest frequencies, depend on the mesh. The four-phonon rates are sampled at random, so the lifetime and share of a mode that is scattered mostly that way can be far off.", "Tunnelling between branches is in the conductivity, and is left out of the shares of the heat and of the medians.", "Hydrogen's zero-point motion is large, and its effect on the force constants is left out. In our test, r²SCAN gave LiH 1.5 times its measured conductivity, and NaH 3 times a pressed pellet's.", "Wavevectors q are in the reciprocal axes of the conventional cell.", "The remaining notes are on the crystal's structure and ground state.", "The gap in r²SCAN is typically 20 to 30% too narrow, by our tests."], "caution": "Some of these results are doubtful; see the notes after them.", "structure": {"cell": {"a": 5.929, "c": 3.747}, "sites": [["Na", "1a", 0, 0, 0], ["Ca", "1b", "1/3", "2/3", 0.0534], ["La", "1c", "2/3", "1/3", 0.5481], ["H", "3d", 0.0907, 0.72, 0.5529], ["H", "3d", 0.4182, 0.0863, 0.0482]], "relaxed_in": "r²SCAN", "starting_structure": "a calculated one, made by putting other elements into a structure from the Materials Project or the Crystallography Open Database and relaxing it with the learned potential PET-OMat"}, "values": {"conductivity_W_per_m_K": 2.1, "conductivity_by_axis_W_per_m_K": {"a": 1.1, "b": 1.1, "c": 4.0}, "isotopically_pure_conductivity_W_per_m_K": 2.1, "conductivity_in_100_nm_grains_W_per_m_K": 1.9, "conductivity_by_axis_within_one_100_nm_grain_W_per_m_K": {"a": 1.1, "b": 1.1, "c": 3.5}, "frequency_below_which_heat_is_carried_in_100_nm_grains_cm-1": {"50%": 89, "90%": 188}, "percent_of_heat_by_the_lowest_three_branches_in_100_nm_grains": 47, "lattice_thermal_diffusivity_mm2_per_s": 1.2, "isochoric_heat_capacity_MJ_per_m3_K": 1.74, "heat_carriers": {"median_free_path_nm": 6.2, "median_speed_km_per_s": 2.4, "median_lifetime_ps": 2.2, "percent_of_heat_capacity_that_carries_half_the_heat": 4.0}, "heat_carriers_along_the_best_direction": {"median_speed_km_per_s": 2.3, "median_lifetime_ps": 2.2, "percent_of_heat_capacity_that_carries_half_the_heat": 2.4}, "heat_carriers_along_the_worst_direction": {"median_speed_km_per_s": 1.4, "median_lifetime_ps": 2.0, "percent_of_heat_capacity_that_carries_half_the_heat": 2.1}, "frequency_below_which_heat_is_carried_cm-1": {"50%": 83, "90%": 179}, "percent_of_heat_by_frequency_cm-1": {"0 to 25": 5, "25 to 50": 18, "50 to 75": 21, "75 to 100": 17, "100 to 125": 7, "125 to 150": 11, "150 to 175": 10, "175 to 200": 5, "200 to 225": 3, "over 225": 4}, "percent_of_heat_by_branch": {"1": 8, "2": 33, "3": 10, "4": 21, "5": 6, "6": 7, "7 to 27": 14}, "modes_that_carry_the_most_heat": [{"branch": 2, "at": "q = (0, 0, 1/13)", "equivalent_wavevectors": 2, "frequency_cm-1": 23, "speed_km_per_s": 3.3, "lifetime_ps": 55, "percent_of_heat": 4.8}, {"branch": 2, "at": "q = (1/9, 0, 1/13)", "equivalent_wavevectors": 6, "frequency_cm-1": 31, "speed_km_per_s": 3.1, "lifetime_ps": 17, "percent_of_heat": 3.2}, {"branch": 2, "at": "q = (0, 1/9, 1/13)", "equivalent_wavevectors": 6, "frequency_cm-1": 31, "speed_km_per_s": 2.9, "lifetime_ps": 13, "percent_of_heat": 2.2}, {"branch": 4, "at": "q = (0, 1/9, 1/13)", "equivalent_wavevectors": 6, "frequency_cm-1": 56, "speed_km_per_s": 5.1, "lifetime_ps": 2.3, "percent_of_heat": 1.2}, {"branch": 3, "at": "q = (0, 0, 1/13)", "equivalent_wavevectors": 2, "frequency_cm-1": 41, "speed_km_per_s": 5.5, "lifetime_ps": 5.0, "percent_of_heat": 1.2}, {"branch": 4, "at": "q = (1/9, 0, 0)", "equivalent_wavevectors": 6, "frequency_cm-1": 35, "speed_km_per_s": 4.1, "lifetime_ps": 3.1, "percent_of_heat": 1.2}, {"branch": 2, "at": "q = (1/9, 0, 2/13)", "equivalent_wavevectors": 6, "frequency_cm-1": 50, "speed_km_per_s": 3.1, "lifetime_ps": 7.9, "percent_of_heat": 1.1}, {"branch": 2, "at": "q = (1/9, 1/9, 0)", "equivalent_wavevectors": 6, "frequency_cm-1": 35, "speed_km_per_s": 2.6, "lifetime_ps": 9.2, "percent_of_heat": 1.1}], "heat_capacity_weighted_anharmonic_linewidth_percent_of_frequency": 6.5, "cubic_forces_at_classical_thermal_displacements_percent_of_harmonic": 21, "four_phonon_percent_of_heat_carrying_phonons_scattering": 17, "tunnelling_percent_of_conductivity": 12}, "ground_state": {"method": "r²SCAN", "program": "dft", "energy_above_hull_meV_per_atom": 14, "magnetic_order": "none"}, "notes_on_the_results": {"notes": ["The conductivity would be 54% higher without four-phonon scattering, and 10% lower in the relaxation-time approximation. The rise without four-phonon scattering is more than those collisions' share suggests, partly since it rests on modes with little other scattering, which are sampled coarsely.", "Our own correction for the longest sound waves, which phono3py's mesh samples poorly, gives 6% of the conductivity.", "The grains' walls are taken to scatter every phonon. The conductivity in grains includes 0.26 W/(m K) of tunnelling, which was calculated again with the walls' scattering added to the modes' widths. The values by axis within one grain include tunnelling.", "Tunnelling isn't calculated again for the mean values without four-phonon scattering and with one isotope of each element, but is held at 0.26 W/(m K).", "By the fitted force constants, the lowest optical mode at Γ is 25 cm⁻¹, moving the atoms mostly along c, with 87% of its kinetic energy on Na; and the lowest mode of the waves that double the cell, at M, is 26 cm⁻¹, moving the atoms mostly along c, with 97% of its kinetic energy on Na. Under 40 cm⁻¹ the fit can be off by tens of cm⁻¹, and can hide a weak instability. A mode can be low because its atoms are heavy, so these shares needn't show which atom is held most loosely.", "At 300 K its phonons are strongly damped. Heat then also shifts their frequencies, which is left out, and can change the value by a third or more.", "A separate calculation of its harmonic spectrum, by frozen waves, found no imaginary mode at its own wavevectors."]}, "run_times": {"this_property": ["Drawing of randomly displaced supercells: 2 s on 4 vCPUs (AMD EPYC).", "r²SCAN single point, 58 runs: from 10 s (27 atoms, 18 k-points) to 44 s (45 atoms, 9 k-points) on 4 vCPUs (Intel Xeon), summing to 18 min.", "r²SCAN single point, 104 runs: from 5 s (45 atoms, 12 k-points) to 25 s (45 atoms, 32 k-points) on 16 vCPUs, summing to 16 min.", "r²SCAN DFPT permittivity and Born charges with their ground state (9 atoms, 96 k-points, further k-points of its own for the field's response): 5 s on 16 vCPUs (Intel Xeon).", "phono3py and FourPhonon, phonon Boltzmann transport with three-phonon scattering and randomly sampled four-phonon processes, after a fit of force constants to given forces (9 atoms, 1,053 three-phonon q-points): 3.2 min on 16 vCPUs (AMD EPYC).", "Together these used 6.4 vCPU-hours."]}}